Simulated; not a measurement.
{"formula": "SrMgOsO6", "space_group": "P312", "property": "Mössbauer parameters", "of": {"nucleus": "189Os"}, "method": {"name": "r²SCAN", "program": "dft", "known_error": "These runs use's own PAW data, which differ from the ground state's."}, "notes": ["The parameters are for atoms at rest. Velocities are for the γ ray of 36.2 keV. The coupling is eQVzz, for the ground level's tabulated quadrupole moment Q of +860 mb (Stone, IAEA, INDC(NDS)-0833, 2021).", "The isomer shift is against a source of ¹⁸⁹Ir, from the density at the nucleus by a straight line that is fitted to the measured shifts of 5 sites. So few sites, none of them in an alloy, make the known error itself unsure, and three of them are complex ions, which we calculated in salts of our own choice. We haven't compared this nucleus's calculated couplings with measured ones.", "Spin–orbit coupling is left out, which can move the gradients at and beside Os. In our tests it moved some heavy elements' by next to nothing, and Bi's in Bi₂Se₃ by over half.", "The remaining notes are on the crystal's structure and ground state.", "The gap in r²SCAN is typically 20 to 30% too narrow, by our tests."], "structure": {"cell": {"a": 5.211, "c": 5.259}, "sites": [["Sr", "1a", 0, 0, 0], ["Mg", "1d", "1/3", "2/3", 0.5], ["Os", "1f", "2/3", "1/3", 0.5], ["O", "6l", 0.3931, 0.029, 0.7016]], "relaxed_in": "r²SCAN", "starting_structure": "a calculated one from the Alexandria database"}, "values": {"sites": {"Os": {"isomer_shift_mm_per_s": -2.81, "quadrupole_coupling_mm_per_s": -0.54, "Vzz_1e21_V_per_m2": -0.76, "asymmetry": 0, "Vzz_axis": "along c"}}}, "ground_state": {"method": "r²SCAN", "program": "dft", "energy_above_hull_meV_per_atom": 23, "magnetic_order": "none"}, "notes_on_the_results": {"notes": ["By Löwdin's projections in the DFT code, Os's d orbitals hold 5.34 electrons, and dxy + dx²−y² − (dxz + dyz)/2 − dz² is +0.03, with z along the axis of Vzz. These counts move charge from anions to cations, so they compare only between sites with like neighbours, and to about 0.03 electron. A positive imbalance makes Vzz more positive, but uneven p orbitals, which aren't counted, often outweigh it."]}, "run_times": {"this_property": ["r²SCAN single point with electric field gradients (9 atoms, 7×7×7 k-mesh): 32 s on 4 vCPUs (Intel Xeon).", "r²SCAN single point (9 atoms, 7×7×7 k-mesh): 21 s on 4 vCPUs (Intel Xeon).", "Together these used 3.5 vCPU-minutes."]}}